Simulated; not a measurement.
{"reaction": "InH2(NEt2) → InH(NEt2) + H", "what": "Loss of H from (diethylamido)dihydridoindium as a radical, in the gas", "ligands": {"NEt2": "diethylamido"}, "about": "Each species is calculated as one uncharged molecule in vacuum, in its lowest form found, whatever its form in a real solid, liquid or vapour. Molecules are chosen to fill series, and some have never been made.", "series": ["Loss of H from MH2(NEt2) as a radical, in the gas", "Loss of X from In(NEt2)X2 as a radical, in the gas", "Loss of H from InH2Z as a radical, in the gas"], "method": {"program": "The DFT code, in Gaussian basis sets, with all electrons and scalar relativity (X2C).", "structures": "Shapes, conformers and spins were searched with the learned potential OrbMol-v2. The lowest few of each spin were then relaxed in PBE0-D3(BJ), which also gave the harmonic vibrations. That used x2c-TZVPPall on C and H, and the energies' basis on other atoms.", "energies": "Single points on those structures, each with a search for lower electronic states, in x2c-TZVPPall (quadruple zeta from K on) with added diffuse functions, and with no counterpoise correction. Open shells are unrestricted, and so is a singlet where that lowers it. Each species has the spin that is lowest in ωB97M-V, which is the main method. ωB97M(2) is a double hybrid.", "CCSD(T)": "On restricted Hartree–Fock orbitals, in x2c-TZVPPall, plus MP2's change on going to x2c-QZVPPall with added diffuse functions. Hf to Hg instead have cc-pwCVTZ-PP and cc-pwCVQZ-PP, with core potentials. The valence is correlated, with any shells just under it, and the rest is frozen. It isn't extrapolated to a complete basis.", "thermal_terms": "An ideal gas at 1 bar, of rigid rotors with PBE0-D3(BJ)'s unscaled harmonic vibrations. The entropy of modes under about 100 cm⁻¹ is damped by Grimme's formula. Only one conformer counts, so entropies and free energies of floppy molecules are rough. All the methods share these terms, and the spin–orbit shift.", "charges_and_bond_orders": "Intrinsic charges and spin populations come from the DFT code's own form of intrinsic atomic orbitals, and bond orders are Wiberg–Mayer indices in similar orbitals.", "spin_orbit_coupling": "Its shift is that of self-consistent two-component PBE0, in a triple-zeta basis with spin–orbit core potentials on heavy atoms. A light degenerate radical has its first-order lowering instead, and a free F, Cl or Br atom has its hydride's shift plus that lowering (an atom's from the DFT code's built-in PBE atom)."}, "check_against_measurements": "This reaction counts as unchecked, as the check had too few cases like it. On 36 measured main-group bond enthalpies (nearly all to H, halogens or alkyls, and none of them to Ga or In), ωB97M-V is off by a mean of 10 kJ/mol (3.1%), and passes the marks that were set beforehand.", "check_of_the_search": "Of 139 random reactions that were searched again, with 2.5 times the effort and other random starts, 0 of 263 species and 2 of 32 saddles came out over 4 kJ/mol lower. The largest fall in a barrier was 41 kJ/mol (13%). The reaction enthalpies moved by a mean of 0.1 kJ/mol (0.04%). That leaves out 1 whose repeat hadn't ended.", "products_less_reactants": {"enthalpy_at_298_K_kJ_per_mol": {"ωB97M-V": 304.2, "PBE0-D3(BJ)": 287.1, "r²SCAN-D4": 286.8, "ωB97M(2)": 300.9, "CCSD(T)": 301.5}, "agreement": "The 5 values agree on its sign. They span 17 kJ/mol, or 6% of ωB97M-V's.", "its_parts_kJ_per_mol": {"ωB97M-V electronic energy": 318.9, "spin–orbit shift": 0.1, "PBE0-D3(BJ) zero-point energy": -20.3, "heating to 298 K": 5.5}, "PBE0-D3(BJ)_entropy_at_298_K_J_per_mol_K": 118, "ωB97M-V_Gibbs_energy_at_1_bar_kJ_per_mol": {"298 K": 269, "500 K": 245, "700 K": 220}, "D3(BJ)_dispersion's_part_of_PBE0's_value_kJ_per_mol": 0.8}, "the_broken_bond_in_PBE0-D3(BJ)": {"ligand": "H", "distances_Å": {"In–H": 1.719}, "bond_order": 0.93, "relaxed_force_constant_N_per_m": 191, "ligand's_intrinsic_charge_e": -0.17, "ligand's_Bader_charge_e": -0.36, "electronic_energy_to_part_the_unrelaxed_fragments_kJ_per_mol": 305, "their_relaxation_afterwards_kJ_per_mol": {"the rest": -4, "the ligand": 0}}, "ceilings_on_the_rate": {"method": "A rough ceiling, as no path was searched: the equilibrium constant, times the rate at which the two products would rejoin if every collision of hard spheres 5 Å across did so, and at most kT/h. A barrier to rejoining, a change of spin or the need to line up makes the real rate lower, perhaps by powers of ten. It's the forward rate alone, in the high-pressure limit, so a small molecule at a reactor's pressure can be far slower, and a surface far faster. The rates aren't checked against measurements, and an error of 10 kJ/mol changes one 8-fold at 300 °C. The methods share their entropies, whose error can be tenfold too, and isn't in the spread.", "200 °C": {"log10_of_the_rate_per_s": {"ωB97M-V": -16.8, "PBE0-D3(BJ)": -14.9, "r²SCAN-D4": -14.9, "ωB97M(2)": -16.4, "CCSD(T)": -16.5}, "spread_across_methods_in_powers_of_ten": 1.9, "in_ωB97M-V": {"set_by": "the products' parting", "ΔH_kJ_per_mol": 306, "log10_of_the_prefactor_of_exp(−ΔH/RT)_per_s": 17.0}}, "300 °C": {"log10_of_the_rate_per_s": {"ωB97M-V": -10.9, "PBE0-D3(BJ)": -9.4, "r²SCAN-D4": -9.4, "ωB97M(2)": -10.6, "CCSD(T)": -10.7}, "spread_across_methods_in_powers_of_ten": 1.6, "in_ωB97M-V": {"set_by": "the products' parting", "ΔH_kJ_per_mol": 307, "log10_of_the_prefactor_of_exp(−ΔH/RT)_per_s": 17.0}}, "400 °C": {"log10_of_the_rate_per_s": {"ωB97M-V": -6.8, "PBE0-D3(BJ)": -5.5, "r²SCAN-D4": -5.5, "ωB97M(2)": -6.6, "CCSD(T)": -6.6}, "spread_across_methods_in_powers_of_ten": 1.4, "in_ωB97M-V": {"set_by": "the products' parting", "ΔH_kJ_per_mol": 307, "log10_of_the_prefactor_of_exp(−ΔH/RT)_per_s": 17.0}}}, "species": [{"species": "InH2(NEt2)", "name": "(diethylamido)dihydridoindium", "formula": "C4H12InN", "spin": "singlet", "starts_relaxed": {"by the learned potential": 32, "by DFT, until clearly higher": 3}, "in_PBE0-D3(BJ)": {"bonds_to_the_centre": [{"ligand": "H", "count": 1, "distances_Å": {"In–H": 1.709}, "bond_order": 0.93, "relaxed_force_constant_N_per_m": 198, "ligand's_intrinsic_charge_e": -0.17}, {"ligand": "H", "count": 1, "distances_Å": {"In–H": 1.719}, "bond_order": 0.93, "relaxed_force_constant_N_per_m": 191, "ligand's_intrinsic_charge_e": -0.17}, {"ligand": "NEt2", "count": 1, "distances_Å": {"In–N": 2.026}, "bond_order": 1.01, "relaxed_force_constant_N_per_m": 282, "ligand's_intrinsic_charge_e": -0.29}], "angles_degrees": {"H–In–H": [129], "H–In–N": [110, 121]}, "centre's_charge_e": {"intrinsic": 0.63, "Bader": 1.22}, "dipole_moment_D": 0.55, "highest_filled_level_eV": -5.97, "orbital_gap_eV": 4.77, "zero_point_energy_kJ_per_mol": 394.7, "entropy_at_298_K_J_per_mol_K": 404, "strongest_harmonic_infrared_bands_[cm⁻¹,km/mol]": [[582, 113], [1827, 166], [1852, 157], [2955, 80], [2966, 93]], "atoms_Å": "In 0.000 0.000 0.000; H -1.195 -0.808 0.917; H 0.489 -0.273 -1.625; C -0.222 1.554 2.903; C 0.950 2.091 2.114; N 1.073 1.526 0.792; C 2.121 2.141 0.005; C 3.537 1.794 0.449; H -0.130 0.478 3.073; H -1.166 1.732 2.382; H -0.278 2.042 3.877; H 0.850 3.185 2.027; H 1.866 1.924 2.699; H 2.000 3.235 0.026; H 2.001 1.840 -1.040; H 4.271 2.279 -0.198; H 3.734 2.118 1.472; H 3.698 0.714 0.399"}}, {"species": "InH(NEt2)", "name": "(diethylamido)hydridoindium", "formula": "C4H11InN", "spin": "doublet", "⟨S²⟩_in_ωB97M-V": 0.754, "starts_relaxed": {"by the learned potential": 32, "by DFT, until clearly higher": 3}, "in_PBE0-D3(BJ)": {"bonds_to_the_centre": [{"ligand": "H", "count": 1, "distances_Å": {"In–H": 1.768}, "bond_order": 0.92, "relaxed_force_constant_N_per_m": 147, "ligand's_intrinsic_charge_e": -0.16}, {"ligand": "NEt2", "count": 1, "distances_Å": {"In–N": 2.048}, "bond_order": 1.0, "relaxed_force_constant_N_per_m": 256, "ligand's_intrinsic_charge_e": -0.29}], "angles_degrees": {"H–In–N": [112]}, "centre's_charge_e": {"intrinsic": 0.45, "Bader": 0.85}, "centre's_intrinsic_spin_population": 0.78, "dipole_moment_D": 0.81, "highest_filled_level_eV": -5.49, "orbital_gap_eV": 2.87, "zero_point_energy_kJ_per_mol": 374.5, "entropy_at_298_K_J_per_mol_K": 408, "strongest_harmonic_infrared_bands_[cm⁻¹,km/mol]": [[1184, 47], [1232, 48], [1586, 236], [2955, 176], [3119, 66]], "atoms_Å": "In 0.000 0.000 0.000; H -1.421 0.781 0.706; C 3.028 -0.341 -1.222; C 2.605 1.107 -1.340; N 1.327 1.377 -0.735; C 0.967 2.778 -0.719; C 0.637 3.370 -2.083; H 2.321 -1.002 -1.731; H 3.086 -0.649 -0.174; H 4.010 -0.494 -1.673; H 2.610 1.383 -2.404; H 3.371 1.742 -0.864; H 1.786 3.361 -0.265; H 0.102 2.913 -0.062; H 1.487 3.314 -2.765; H 0.359 4.422 -1.988; H -0.198 2.834 -2.540"}}, {"species": "H", "name": "hydrogen atom", "formula": "H", "smiles": "[H]", "spin": "doublet", "⟨S²⟩_in_ωB97M-V": 0.75}], "run_times": ["search over shapes, conformers and spins, with the learned potential OrbMol-v2, 2 runs (17 to 18 atoms): 104 to 137 s each on 4 vCPUs (AMD EPYC).", "PBE0-D3(BJ) relaxations and vibrations, in the DFT code, 2 runs (17 to 18 atoms): 242 to 343 s each on 8 vCPUs (AMD EPYC).", "single points in four functionals, with PBE0's charges and bond orders, in the DFT code, 2 runs (17 to 18 atoms): 100 to 157 s each on 8 vCPUs (AMD EPYC).", "PBE0-D3(BJ) relaxations and vibrations, in the DFT code (1 atoms): 4 s on 4 vCPUs (Intel Xeon).", "single points in four functionals, with PBE0's charges and bond orders, in the DFT code (1 atoms): 7 s on 4 vCPUs (Intel Xeon).", "PBE0 single points without and with spin–orbit coupling, in the DFT code, 3 runs (1 to 18 atoms): 3 to 163 s each on 4 vCPUs (AMD EPYC).", "CCSD(T) in a triple-zeta basis, and MP2 in a quadruple-zeta one, in the DFT code, 2 runs (17 to 18 atoms): 244 to 1,063 s each on 16 vCPUs (AMD EPYC).", "CCSD(T) in a triple-zeta basis, and MP2 in a quadruple-zeta one, in the DFT code (1 atoms): 2 s on 4 vCPUs (AMD EPYC).", "PBE0-D3(BJ) single points of the two unrelaxed fragments, in the DFT code (17 atoms): 18 s on 4 vCPUs (AMD EPYC)."]}